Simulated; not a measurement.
{"formula": "LiGaTe2", "space_group": "I-42d", "property": "relaxed structure and ground state", "method": {"name": "rVV10", "program": "VASP 6.6.1", "in_general": "The crystal is relaxed with density functional theory in VASP, a plane-wave PAW code, using rVV10, a nonlocal van der Waals functional, with spin. DFT starts from a learned potential's guess (PET-MAD or PET-OMat) where that lies near the starting structure, and from the starting structure too where the guess goes far. A few collinear magnetic orders are tried wherever a moment survives, and the relaxation keeps the starting symmetry unless such an order lowers it. All this is at 0 K, for perfectly ordered crystals, without zero-point energy, spin–orbit coupling or a Hubbard U. VASP gives the energies, forces and stresses, and our own optimiser moves the atoms and the cell, with the stress corrected for the finite cutoff.", "caveats": ["Spin–orbit coupling, which is left out, may narrow this gap. In our tests on 257 tellurides, pooled over methods from PBE and r²SCAN to hybrids and G₀W₀, it took 0.2 eV off the gap in the median, and up to 0.6."]}, "structure": {"cell": {"a": 6.383, "c": 12.067}, "sites": [["Li", "4a", 0, 0, 0], ["Ga", "4b", 0, 0, 0.5], ["Te", "8d", 0.2586, 0.25, 0.125]], "relaxed_in": "rVV10", "starting_structure": "a calculated one from the Materials Project", "before_relaxation": {"space_group": "I-42d", "cell": {"a": 6.357, "c": 11.859}, "sites": [["Li", "4a", 0, 0, 0], ["Ga", "4b", 0, 0, 0.5], ["Te", "8d", 0.2661, 0.25, 0.125]]}}, "values": {"volume_Å3_per_atom": 30.73, "density_g_per_cm3": 4.48, "formation_energy_eV_per_atom": -0.602, "band_gap_eV": 1.39, "least_direct_gap_eV": 1.39, "magnetic_order": "none"}, "notes_on_the_results": {"notes": ["Relaxed LiGaTe₂: space group I-42d, 8 atoms in the primitive cell, 30.73 Å³ per atom, 4.48 g/cm³", "Neighbours: Li has 4 Te at 2.75 Å [LiTe₄ tetrahedron]. Ga has 4 Te at 2.68 Å [GaTe₄ tetrahedron]. Te has 2 Ga at 2.68 Å and 2 Li at 2.75 Å.", "Formation energy: −0.602 eV per atom, from bcc Li (space group Im-3m), α-Ga (space group Cmce) and trigonal Te (space group P3_121).", "Magnetism: no moments survive from a start with parallel spins.", "Band gap (rVV10): 1.39 eV, direct, at Γ. Spin–orbit coupling, which is left out, may narrow this gap. In our tests on 257 tellurides, pooled over methods from PBE and r²SCAN to hybrids and G₀W₀, it took 0.2 eV off the gap in the median, and up to 0.6."]}, "run_times": {"this_calculation": ["VASP, rVV10 single point, 2 runs (8 atoms): 20 s (16 k-points, spin-polarised, light settings) and 36 s (75 k-points) on 16 vCPUs.", "The learned potential PET-OMat, finite-difference Hessian to precondition DFT's relaxation, 2 runs (8 atoms): 8 to 9 s each on 4 vCPUs (AMD EPYC).", "VASP, rVV10 relaxation, 2 runs (8 atoms, 3 steps): 67 s (16 k-points) and 73 s (75 k-points) on 16 vCPUs (AMD EPYC).", "VASP, rVV10 single point with band energies (8 atoms, 36 k-points, bands at 46 k-points): 53 s on 16 vCPUs (AMD EPYC).", "Together these used 68 vCPU-minutes."]}}